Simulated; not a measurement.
{"formula": "PdIn6Sn2", "space_group": "Amm2", "property": "Mössbauer parameters", "of": {"nucleus": "119Sn"}, "method": {"name": "r²SCAN", "program": "dft", "known_error": "In our tests its isomer shifts missed 27 measured ones by 0.12 mm/s on average, and its splittings were typically a quarter off, and too large for tin(II)."}, "notes": ["The parameters are for atoms at rest. Velocities are for the γ ray of 23.87 keV. The splitting has the sign of eQVzz, for the excited level's tabulated quadrupole moment Q of −132 mb (Stone, IAEA, INDC(NDS)-0833, 2021).", "The isomer shift is against CaSnO₃ or SnO₂, from the density at the nucleus by a straight line that is fitted to the measured shifts of 27 sites. How well it ranks similar crystals hasn't been tested.", "Spin–orbit coupling is left out, which can move the gradients at and beside In and Sn. In our tests it moved some heavy elements' by next to nothing, and Bi's in Bi₂Se₃ by over half.", "The remaining notes are on the crystal's structure and ground state.", "r²SCAN puts grey tin, the reference for Sn, about 0.1 eV per atom too far below white tin, the metal (against the real difference in Mehl et al., arXiv:2010.07168). So a metal's formation energy can be about 0.1 eV too high for each Sn atom, as our fit to measured intermetallics also finds, with a wide scatter. That changes its energy above the hull only where elemental Sn is a competing phase."], "values": {"sites": {"Sn": {"isomer_shift_mm_per_s": 2.5, "quadrupole_splitting_mm_per_s": 0.45, "Vzz_1e21_V_per_m2": -5.03, "asymmetry": 0.7, "Vzz_axis": "at 13° to its shortest bond (to In)"}}}, "structure": {"cell": {"a": 4.172, "b": 14.881, "c": 7.223}, "sites": [["Pd", "2a", 0, 0, 0], ["In", "2a", 0, 0, 0.3944], ["In", "2b", 0.5, 0, 0.7217], ["In", "4d", 0, 0.1723, 0.8187], ["In", "4e", 0.5, 0.1108, 0.1268], ["Sn", "4e", 0.5, 0.19, 0.5035]], "relaxed_in": "r²SCAN", "starting_structure": "a calculated one from the Alexandria database"}, "ground_state": {"method": "r²SCAN", "program": "dft", "energy_above_hull_meV_per_atom": 53, "magnetic_order": "none"}, "notes_on_the_results": {"notes": ["By Löwdin's projections, Sn's valence shell holds 1.45 s and 2.49 p electrons, of which the p orbital along the axis of Vzz holds 0.86 electrons, and the two across it 0.81 each on average. These counts move charge from anions to cations, so they compare only between sites with like neighbours, and to about 0.03 electron. In our tests an imbalance of under 0.2 electron followed the gradient poorly. In a few test crystals an s electron was worth about +3.6 mm/s of shift, and a p electron −0.4."]}, "run_times": {"this_property": ["r²SCAN single point with electric field gradients, 2 runs (9 atoms): 22 s (792 k-points) and 39 s (1,792 k-points) on 16 vCPUs (AMD EPYC).", "r²SCAN single point (9 atoms, 384 k-points): 53 s on 4 vCPUs (AMD EPYC).", "Together these used 20 vCPU-minutes."]}}